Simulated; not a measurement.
{"formula": "RbPu2Cl7", "space_group": "Cmmm", "property": "effective masses", "method": {"name": "r²SCAN+rVV10 without spin–orbit coupling or phonons, as the bare bands' conductivity masses, averaged over each edge's carriers at 300 K", "program": "The DFT code and BoltzTraP2 26.3.1"}, "notes": ["A carrier's mass is the harmonic mean over directions.", "The distance to the next band is the least at one k-point, among the states within 0.1 eV of the edge.", "The moments are held in their order, which a real crystal may have lost at 300 K. Another order, even of nearly the same energy, can halve or double a heavy mass.", "Values are capped at 50 mₑ. A heavier mass is only rough, and the interpolation's noise can make it far too light.", "In reality an actinide's 5f bands are much changed by spin–orbit coupling and by correlation, which are left out, so the figures for any edge that is made of them are only a rough guide.", "The remaining notes are on the crystal's structure and ground state.", "A partly filled 5f shell has several states in r²SCAN, and a calculation can end in one that is up to 0.1 eV per atom above the lowest, with another gap and another ranking of the magnetic orders.", "r²SCAN puts the filled 5f levels of plutonium too high and the empty ones too low, so the real gap may be much wider than r²SCAN's, as it was by 1.5 to 2 eV in our tests of three dioxides.", "With spin–orbit coupling a gap in r²SCAN+rVV10 is usually too narrow, so it needn't be nearer the real one than the gap without.", "r²SCAN+rVV10 can choose the wrong magnetic order, or give one to a crystal that really has none."], "caution": "Some of these results are doubtful; see the notes after them.", "structure": {"cell": {"a": 8.642, "b": 13.853, "c": 5.385}, "sites": [["Rb", "2a", 0, 0, 0], ["Pu", "4j", 0, 0.303, 0.5], ["Cl", "2c", 0.5, 0, 0.5], ["Cl", "4i", 0, 0.2876, 0], ["Cl", "8q", 0.1872, 0.1372, 0.5]], "relaxed_in": "r²SCAN+rVV10", "starting_structure": "a calculated one from the Alexandria database"}, "values": {"electron_mass_mₑ": 6.7, "electron_masses_by_direction_mₑ": {"along b": 3.2, "along a": 7.8, "along c": "over 50"}, "electron_density_of_states_mass_mₑ": 7.1, "effective_density_of_conduction_states_at_300_K_per_cm3": 4.7e+20, "distance_to_the_next_conduction_band_of_its_spin_eV": 0.04, "hole_mass_mₑ": "over 50", "hole_masses_by_direction_mₑ": {"along b": 39, "along a": "over 50", "along c": "over 50"}, "hole_density_of_states_mass_mₑ": 22, "effective_density_of_valence_states_at_300_K_per_cm3": 2.5e+21, "distance_to_the_next_valence_band_of_its_spin_eV": 0.0}, "ground_state": {"method": "r²SCAN+rVV10", "program": "dft", "energy_above_hull_meV_per_atom": 67, "magnetic_order": "antiferromagnetic"}, "notes_on_the_results": {"notes": ["Electrons: 3.16 mₑ along b, 7.78 along a and over 520 along c, with a harmonic mean of 6.71. Their density-of-states mass, with all bands and valleys, is 7.05 mₑ. At the edge's own wavevector, the next band of its spin lies 0.16 eV higher. Among the states within 0.1 eV of the edge, that vertical distance falls to about 0.04 eV.", "Holes: 39.4 mₑ along b, 53 along a and over 94000 along c, with a harmonic mean of 67. Their density-of-states mass, with all bands and valleys, is 21.6 mₑ. At the edge's own wavevector, the next band of its spin lies 0.02 eV lower. Among the states within 0.1 eV of the edge, that vertical distance falls to zero.", "The gap of these bands, 0.94 eV, is well under HSE06's, 3.44, so their edges may be other states than the real ones, or have other shapes.", "The magnetic cell is twice as large as the crystal's primitive cell. That folds the bands, so the next band can be the same one, brought from another wavevector.", "The remaining notes are on the crystal's structure and ground state.", "The ground state's moments on plutonium are the spins alone, without the orbital moments that spin–orbit coupling brings. The real moments on plutonium, and their order, may be quite different, or they may vanish."], "on_the_method": {"known_error": "We have no test on magnets or on bands as narrow as its electrons' and holes', whose masses depend strongly on the functional, and whose real carriers often hop as small polarons."}}, "run_times": {"this_property": ["r²SCAN+rVV10 single point with band energies, 5 runs (20 atoms, 60 k-points, spin-polarised): from 67 s (bands at 1 k-point) to 13 min (bands at 320 k-points) on 16 vCPUs (Intel Xeon), summing to 31 min.", "BoltzTraP2, band interpolation and Boltzmann transport (20 atoms, 20 bands, 136 irreducible k-points): 4 s on 4 vCPUs (Intel Xeon).", "Together these used 8.3 vCPU-hours."]}}